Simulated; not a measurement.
{"formula": "C26H24CoN10O4S4", "space_group": "P-1", "property": "electric field gradients and quadrupole couplings", "method": {"name": "r²SCAN+rVV10", "program": "dft", "known_error": "In our tests on 74 crystals, none a known magnet or with a U, 83 quadrupole couplings lay typically 10% from the measured ones, but small ones can be far off, and in four salts with nearly degenerate d orbitals Fe's Mössbauer splittings were mostly 1.6 to 3 times too large."}, "notes": ["The gradients are for atoms at rest. Vzz is the tensor's principal value of largest size. A coupling is the size of eQVzz/h, for the isotope's tabulated quadrupole moment Q (Stone, IAEA, INDC(NDS)-0833, 2021). A site's number counts its element's sites in the structure's order.", "The gradients are those of the magnetic state, whose order, uneven filling of the orbitals or slight distortion can give a site a gradient or an asymmetry that the structure's symmetry forbids. Where it makes a site's atoms differ, the largest is given. An NQR line leaves out the hyperfine field of that order, which would split it.", "Our tests had no ²H, and no ¹⁴N in a molecule. Where water or a CH₃, NH₃ or NH₄ group turns, a measured coupling is an average, and can be far smaller.", "The remaining notes are on the crystal's structure and ground state.", "Without a U, the gap in r²SCAN+rVV10 of a compound with moments on an open d shell can be several times too narrow.", "r²SCAN+rVV10 can choose the wrong magnetic order, or give one to a crystal that really has none."], "caution": "Some of these results are doubtful; see the notes after them.", "structure": {"cell": {"a": 6.898, "b": 8.114, "c": 14.703, "alpha": 107.14, "beta": 92.63, "gamma": 112.62}, "sites": [["Co", "1a", 0, 0, 0], ["C", "2i", 0.0412, 0.9295, 0.1909], ["C", "2i", 0.0144, 0.116, 0.7276], ["C", "2i", 0.0828, 0.658, 0.6373], ["C", "2i", 0.2084, 0.704, 0.5699], ["C", "2i", 0.2322, 0.7295, 0.9794], ["C", "2i", 0.2216, 0.1507, 0.7101], ["C", "2i", 0.291, 0.0875, 0.8545], ["C", "2i", 0.2861, 0.1939, 0.6241], ["C", "2i", 0.3509, 0.6425, 0.7271], ["C", "2i", 0.3623, 0.1379, 0.7761], ["C", "2i", 0.4154, 0.7145, 0.5815], ["C", "2i", 0.4504, 0.2511, 0.4905], ["C", "2i", 0.4887, 0.6872, 0.6638], ["O", "2i", 0.1616, 0.5357, 0.1899], ["O", "2i", 0.2533, 0.2475, 0.0932], ["N", "2i", 0.093, 0.0547, 0.8715], ["N", "2i", 0.1497, 0.6247, 0.7138], ["N", "2i", 0.1631, 0.2101, 0.5593], ["N", "2i", 0.1945, 0.8633, 0.9925], ["N", "2i", 0.2558, 0.2429, 0.4843], ["H", "2i", 0.0792, 0.3533, 0.372], ["H", "2i", 0.0996, 0.8746, 0.3213], ["H", "2i", 0.0406, 0.4763, 0.221], ["H", "2i", 0.0956, 0.5562, 0.1372], ["H", "2i", 0.1415, 0.7281, 0.5094], ["H", "2i", 0.199, 0.9555, 0.1736], ["H", "2i", 0.2176, 0.355, 0.1269], ["H", "2i", 0.3817, 0.3026, 0.0675], ["H", "2i", 0.3937, 0.0705, 0.9056], ["H", "2i", 0.4022, 0.6177, 0.7908], ["H", "2i", 0.3506, 0.3018, 0.3223], ["H", "2i", 0.5269, 0.1697, 0.7681], ["S", "2i", 0.2827, 0.544, 0.9623], ["S", "2i", 0.4656, 0.7781, 0.4052]], "relaxed_in": "r²SCAN+rVV10", "starting_structure": "a measured one from the Crystallography Open Database"}, "values": {"sites": {"Co": {"Vzz_1e21_V_per_m2": -13.5, "asymmetry": 0.76, "Vzz_axis": "at 52° to its shortest bond (to N)", "isotope": "59Co", "quadrupole_coupling_size_MHz": 137, "highest_NQR_line_MHz": 27.5}, "C1": {"Vzz_1e21_V_per_m2": 3.05, "asymmetry": 0.75}, "C2": {"Vzz_1e21_V_per_m2": 2.86, "asymmetry": 0.18}, "C3": {"Vzz_1e21_V_per_m2": 3.19, "asymmetry": 0.58}, "C4": {"Vzz_1e21_V_per_m2": 2.84, "asymmetry": 0.18}, "C5": {"Vzz_1e21_V_per_m2": -3.26, "asymmetry": 0.12}, "C6": {"Vzz_1e21_V_per_m2": 2.75, "asymmetry": 0.72}, "C7": {"Vzz_1e21_V_per_m2": 3.28, "asymmetry": 0.75}, "C8": {"Vzz_1e21_V_per_m2": -2.47, "asymmetry": 0.06}, "C9": {"Vzz_1e21_V_per_m2": 3.36, "asymmetry": 0.68}, "C10": {"Vzz_1e21_V_per_m2": 2.85, "asymmetry": 0.18}, "C11": {"Vzz_1e21_V_per_m2": 2.86, "asymmetry": 0.66}, "C12": {"Vzz_1e21_V_per_m2": -2.31, "asymmetry": 0.1}, "C13": {"Vzz_1e21_V_per_m2": 2.84, "asymmetry": 0.21}, "O1": {"Vzz_1e21_V_per_m2": -12.6, "asymmetry": 0.95, "isotope": "17O", "quadrupole_coupling_size_MHz": 7.8, "highest_NQR_line_MHz": 2.08}, "O2": {"Vzz_1e21_V_per_m2": -12.9, "asymmetry": 0.75, "isotope": "17O", "quadrupole_coupling_size_MHz": 7.99, "highest_NQR_line_MHz": 2.2}, "N1": {"Vzz_1e21_V_per_m2": -7.53, "asymmetry": 0.26, "isotope": "14N", "quadrupole_coupling_size_MHz": 3.72, "highest_NQR_line_MHz": 3.03}, "N2": {"Vzz_1e21_V_per_m2": -8.93, "asymmetry": 0.31, "isotope": "14N", "quadrupole_coupling_size_MHz": 4.41, "highest_NQR_line_MHz": 3.65}, "N3": {"Vzz_1e21_V_per_m2": -9.44, "asymmetry": 0.3, "isotope": "14N", "quadrupole_coupling_size_MHz": 4.67, "highest_NQR_line_MHz": 3.85}, "N4": {"Vzz_1e21_V_per_m2": -3.18, "asymmetry": 0.07, "isotope": "14N", "quadrupole_coupling_size_MHz": 1.57, "highest_NQR_line_MHz": 1.21}, "N5": {"Vzz_1e21_V_per_m2": -9.57, "asymmetry": 0.27, "isotope": "14N", "quadrupole_coupling_size_MHz": 4.73, "highest_NQR_line_MHz": 3.87}, "H1": {"Vzz_1e21_V_per_m2": 2.81, "asymmetry": 0.06, "isotope": "2H", "quadrupole_coupling_size_MHz": 0.194, "highest_NQR_line_MHz": 0.149}, "H2": {"Vzz_1e21_V_per_m2": 2.91, "asymmetry": 0.06, "isotope": "2H", "quadrupole_coupling_size_MHz": 0.201, "highest_NQR_line_MHz": 0.154}, "H3": {"Vzz_1e21_V_per_m2": 2.79, "asymmetry": 0.16, "isotope": "2H", "quadrupole_coupling_size_MHz": 0.193, "highest_NQR_line_MHz": 0.152}, "H4": {"Vzz_1e21_V_per_m2": 4.14, "asymmetry": 0.08, "isotope": "2H", "quadrupole_coupling_size_MHz": 0.286, "highest_NQR_line_MHz": 0.22}, "H5": {"Vzz_1e21_V_per_m2": 2.76, "asymmetry": 0.07, "isotope": "2H", "quadrupole_coupling_size_MHz": 0.19, "highest_NQR_line_MHz": 0.146}, "H6": {"Vzz_1e21_V_per_m2": 2.81, "asymmetry": 0.07, "isotope": "2H", "quadrupole_coupling_size_MHz": 0.194, "highest_NQR_line_MHz": 0.149}, "H7": {"Vzz_1e21_V_per_m2": 2.85, "asymmetry": 0.14, "isotope": "2H", "quadrupole_coupling_size_MHz": 0.197, "highest_NQR_line_MHz": 0.155}, "H8": {"Vzz_1e21_V_per_m2": 3.73, "asymmetry": 0.1, "isotope": "2H", "quadrupole_coupling_size_MHz": 0.257, "highest_NQR_line_MHz": 0.2}, "H9": {"Vzz_1e21_V_per_m2": 2.77, "asymmetry": 0.07, "isotope": "2H", "quadrupole_coupling_size_MHz": 0.191, "highest_NQR_line_MHz": 0.147}, "H10": {"Vzz_1e21_V_per_m2": 2.75, "asymmetry": 0.06, "isotope": "2H", "quadrupole_coupling_size_MHz": 0.19, "highest_NQR_line_MHz": 0.145}, "H11": {"Vzz_1e21_V_per_m2": 2.91, "asymmetry": 0.05, "isotope": "2H", "quadrupole_coupling_size_MHz": 0.201, "highest_NQR_line_MHz": 0.153}, "H12": {"Vzz_1e21_V_per_m2": 2.81, "asymmetry": 0.1, "isotope": "2H", "quadrupole_coupling_size_MHz": 0.194, "highest_NQR_line_MHz": 0.15}, "S1": {"Vzz_1e21_V_per_m2": 21.0, "asymmetry": 0.1, "isotope": "33S", "quadrupole_coupling_size_MHz": 35.2, "highest_NQR_line_MHz": 17.6}, "S2": {"Vzz_1e21_V_per_m2": 13.8, "asymmetry": 0.49, "isotope": "33S", "quadrupole_coupling_size_MHz": 23.1, "highest_NQR_line_MHz": 12.0}}}, "ground_state": {"method": "r²SCAN+rVV10", "program": "dft", "energy_above_hull_meV_per_atom": 237, "magnetic_order": "ferromagnetic", "kind_of_order_is_decided_in_this_method": false}, "notes_on_the_results": {"notes": ["By Löwdin's projections, Co's d orbitals hold 7.22 electrons, and dxy + dx²−y² − (dxz + dyz)/2 − dz² is −0.47, with z along the axis of Vzz. These counts move charge from anions to cations, so they compare only between sites with like neighbours, and to about 0.03 electron. A positive imbalance makes Vzz more positive, but uneven p orbitals, which aren't counted, often outweigh it.", "Where the asymmetry is near 1, Vzz's sign and axis say little.", "The remaining notes are on the crystal's structure and ground state.", "Its volume ends 7% smaller than in the measured structure from which it began. The calculation leaves out thermal and zero-point expansion.", "The magnetic order is undecided, since the lowest states are too close to rank with confidence.", "With one of its ions in another spin state, the crystal lies lower than in the state to which the values belong."]}, "run_times": {"this_property": ["r²SCAN+rVV10 single point with electric field gradients (69 atoms, 72 k-points, spin-polarised): 2.8 min on 16 vCPUs (AMD EPYC).", "r²SCAN+rVV10 single point (69 atoms, 72 k-points, spin-polarised): 5.2 min on 16 vCPUs (Intel Xeon).", "Together these used 2.2 vCPU-hours."]}}